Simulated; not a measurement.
{"formula": "IrZn8Ga2", "space_group": "C2/m", "property": "relaxed structure and formation energy", "method": {"name": "r²SCAN", "program": "dft", "known_error": "On alloys and other crystals with few anions or none in our tests, it missed measured formation enthalpies by 0.05 eV per atom and volumes by 1.5% on average. Its competing phases and elements may have used any of our builds. Put on one zero, their energies agreed within 0.13 meV per atom in nine of ten, but about one magnetic run in fifty ended in another state."}, "notes": ["A learned potential took the relaxation's first steps, and DFT finished it. No distortion of lower symmetry was looked for, except any that an order of spins or orbitals brings, so the crystal may be unstable against one.", "The values with spin–orbit coupling rest on a further run, with no atom moved. All the others leave it out.", "The hull is built from a list of measured and predicted phases of these elements, in the same method. Most of those were relaxed by a learned potential and then loosely by DFT, which in a few left the potential's cell as it was.", "In our tests the cohesive energies of 22 transition metals missed by 0.4 eV per atom on average, and a compound carries its elements' errors in proportion.", "The states at the Fermi level are averaged over about 0.1 eV.", "A label such as Zn1 counts that element's sites, in the structure's order.", "The formation energy is relative to fcc Ir, hcp Zn and α-Ga.", "Our list of phases has no other structure of this formula, so none was compared."], "values": {"formation_energy_eV_per_atom": -0.088, "energy_above_hull_meV_per_atom": 69, "cohesive_energy_eV_per_atom": 2.32, "band_gap_eV": 0.0, "states_at_fermi_level_per_eV_per_atom": 0.26, "unenhanced_sommerfeld_coefficient_mJ_per_K2_per_mol_of_atoms": 0.61, "density_g_per_cm3": 8.45, "volume_Å3_per_atom": 15.26, "magnetic_order": "none", "formation_energy_with_spin_orbit_eV_per_atom": -0.085, "band_gap_with_spin_orbit_eV": 0.0, "states_at_fermi_level_with_spin_orbit_per_eV_per_atom": 0.26, "dimensions_of_bonding": 3, "is_polar": false, "nearest_neighbours_Å": {"Zn–Zn": 2.49, "Zn–Ga": 2.55, "Ir–Zn": 2.57}, "neighbours": {"Ir": "10 Zn (4 at 2.57, 2 at 2.66 and 4 at 2.82 Å) and 2 Ga at 2.60 Å [icosahedron]", "Zn1": "7 Zn at 2.49 to 3.04 Å, 3 Ga (1 at 2.55 and 2 at 2.82 Å) and 1 Ir at 2.66 Å", "Zn2": "8 Zn at 2.54 to 3.04 Å, 3 Ga (1 at 2.66 and 2 at 2.97 Å) and 2 Ir at 2.82 Å", "Zn3": "7 Zn at 2.49 to 2.91 Å, 1 Ir at 2.57 Å and 2 Ga at 2.68 and 2.82 Å", "Ga": "10 Zn at 2.55 to 2.97 Å and 1 Ir at 2.60 Å"}, "shortest_distances_of_other_pairs_Å": {"Ga–Ga": 3.47}, "lowest_mixture_of_other_formulas": [{"formula": "Zn", "share_of_atoms": 0.636}, {"formula": "IrZnGa2", "space_group": "P4_2/mnm", "share_of_atoms": 0.364, "formation_energy_eV_per_atom": -0.432, "structure_is_from": "our own calculations"}], "energy_above_that_mixture_meV_per_atom": 69}, "structure": {"cell": {"a": 11.787, "b": 5.028, "c": 6.495, "beta": 119.28}, "sites": [["Ir", "2a", 0, 0, 0], ["Zn", "4i", 0.2591, 0, 0.2301], ["Zn", "4i", 0.3939, 0, 0.006], ["Zn", "8j", 0.109, 0.2503, 0.395], ["Ga", "4i", 0.1349, 0, 0.7804]], "relaxed_in": "r²SCAN", "before_relaxation": {"source": "a calculated one from the Alexandria database", "space_group": "C2/m", "cell": {"a": 11.973, "b": 5.076, "c": 6.61, "beta": 119.4}, "sites": [["Ir", "2a", 0, 0, 0], ["Zn", "4i", 0.2586, 0, 0.2278], ["Zn", "4i", 0.3931, 0, 0.0055], ["Zn", "8j", 0.1099, 0.2508, 0.3945], ["Ga", "4i", 0.1325, 0, 0.7778]]}}, "notes_on_the_results": {"notes": ["No lower state came from starting with parallel or opposed spins."]}, "run_times": {"relaxation_and_ground_state": ["The learned potential PET-MAD, first guess at the structure, which DFT may not use (11 atoms): 17 s on 4 vCPUs (AMD EPYC).", "r²SCAN single point, 6 runs (11 atoms): from 11 s to 15 s (both of those: 240 k-points, light settings) on 4 vCPUs, summing to 80 s.", "r²SCAN single point, 8 runs: from 7 s (11 atoms, 240 k-points, spin-polarised, light settings) to 20 s (22 atoms, 128 k-points, spin-polarised, light settings) on 16 vCPUs (AMD EPYC), summing to 91 s.", "r²SCAN relaxation, 2 runs (11 atoms): 18 s (240 k-points, 7 steps) and 24 s (576 k-points, 4 steps) on 16 vCPUs (AMD EPYC).", "r²SCAN single point with band energies (11 atoms, 288 k-points, bands at 348 k-points): 20 s on 16 vCPUs (AMD EPYC).", "r²SCAN single point with density of states (11 atoms, 135 k-points, 1,080-point k-mesh for the density of states): 11 s on 16 vCPUs (AMD EPYC).", "r²SCAN+SOC single point with density of states (11 atoms, 135 k-points, 1,080-point k-mesh for the density of states): 69 s on 16 vCPUs (AMD EPYC).", "Together these used 69 vCPU-minutes."]}}